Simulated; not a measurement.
{"formula": "ScTi2Sn", "space_group": "Cmcm", "property": "electric field gradients and quadrupole couplings", "method": {"name": "r²SCAN", "program": "dft", "known_error": "In our tests on 74 crystals, 83 quadrupole couplings of various elements lay typically 10% from the measured ones, and within 25% four times in five, though small ones can be far off."}, "notes": ["The gradients are for atoms at rest. Vzz is the tensor's principal value of largest size. A coupling is the size of eQVzz/h, for the isotope's tabulated quadrupole moment Q (Stone, IAEA, INDC(NDS)-0833, 2021). A site's number counts its element's sites in the structure's order.", "Spin–orbit coupling is left out, which can move the gradients at and beside Sn. In our tests it moved some heavy elements' by next to nothing, and Bi's in Bi₂Se₃ by over half."], "caution": "Some of these results are doubtful; see the notes after them.", "structure": {"cell": {"a": 4.087, "b": 19.675, "c": 4.085}, "sites": [["Sc", "4c", 0, 0.188, 0.25], ["Ti", "4c", 0, 0.5492, 0.25], ["Ti", "4c", 0, 0.9494, 0.25], ["Sn", "4c", 0, 0.3409, 0.25]], "relaxed_in": "r²SCAN", "starting_structure": "a calculated one from the Alexandria database"}, "values": {"sites": {"Sc": {"Vzz_1e21_V_per_m2": -0.87, "asymmetry": 0.0, "Vzz_axis": "along b (towards a neighbouring Sn)", "isotope": "45Sc", "quadrupole_coupling_size_MHz": 4.63, "highest_NQR_line_MHz": 0.993}, "Ti1": {"Vzz_1e21_V_per_m2": -1.23, "asymmetry": 0.26, "isotope": "49Ti", "quadrupole_coupling_size_MHz": 7.34, "highest_NQR_line_MHz": 1.56}, "Ti2": {"Vzz_1e21_V_per_m2": -0.78, "asymmetry": 0.36, "isotope": "49Ti", "quadrupole_coupling_size_MHz": 4.65, "highest_NQR_line_MHz": 0.983}, "Sn": {"Vzz_1e21_V_per_m2": 0.9, "asymmetry": 0.76}}}, "ground_state": {"method": "r²SCAN", "program": "dft", "energy_above_hull_meV_per_atom": 0, "magnetic_order": "none"}, "notes_on_the_results": {"notes": ["At Ti1, Ti2 and Sn, a coarser mesh of k-points may change the gradient by up to a quarter, or by 0.04 × 10²¹ V/m² where it is small."]}, "run_times": {"this_property": ["r²SCAN single point with electric field gradients, 2 runs (8 atoms): 13 s (1,152 k-points) and 21 s (2,520 k-points) on 16 vCPUs (AMD EPYC)."]}}